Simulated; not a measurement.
{"formula": "CaP2S6", "space_group": "C2/c", "property": "relaxed structure and formation energy", "method": {"name": "r²SCAN", "program": "dft", "known_error": "On compounds other than oxides and halides in our tests, it missed measured formation enthalpies by 0.06 eV per atom and volumes by 1.6% on average. Its competing phases and elements may have used any of our builds. Put on one zero, their energies agreed within 0.13 meV per atom in nine of ten, but about one magnetic run in fifty ended in another state."}, "notes": ["A learned potential took the relaxation's first steps, and DFT finished it. No distortion of lower symmetry was looked for, except any that an order of spins or orbitals brings, so the crystal may be unstable against one.", "The hull is built from a list of measured and predicted phases of these elements, in the same method. Most of those were relaxed by a learned potential and then loosely by DFT, which in a few left the potential's cell as it was.", "A label such as S1 counts that element's sites, in the structure's order.", "The formation energy is relative to fcc Ca, black P (measured enthalpies usually start from red P or else from white P, which lies higher) and orthorhombic S₈.", "Our list of phases has no other structure of this formula, so none was compared.", "The gap in r²SCAN is typically 20 to 30% too narrow, by our tests."], "structure": {"cell": {"a": 12.207, "b": 12.173, "c": 5.93, "beta": 103.18}, "sites": [["Ca", "4e", 0, 0.1313, 0.25], ["P", "8f", 0.21, 0.4216, 0.2524], ["S", "8f", 0.1209, 0.0803, 0.6998], ["S", "8f", 0.134, 0.2908, 0.0971], ["S", "8f", 0.1469, 0.434, 0.5568]], "relaxed_in": "r²SCAN", "before_relaxation": {"source": "a calculated one from the Alexandria database", "space_group": "C2/c", "cell": {"a": 12.282, "b": 12.297, "c": 5.998, "beta": 103.73}, "sites": [["Ca", "4e", 0, 0.1328, 0.25], ["P", "8f", 0.2116, 0.4217, 0.2488], ["S", "8f", 0.119, 0.079, 0.6999], ["S", "8f", 0.1358, 0.2902, 0.098], ["S", "8f", 0.1472, 0.4362, 0.5481]]}}, "values": {"formation_energy_eV_per_atom": -0.691, "energy_above_hull_meV_per_atom": 90, "cohesive_energy_eV_per_atom": 3.64, "band_gap_eV": 2.43, "gap_is_direct": true, "least_direct_gap_eV": 2.43, "density_g_per_cm3": 2.28, "volume_Å3_per_atom": 23.83, "magnetic_order": "none", "dimensions_of_bonding": 3, "is_polar": false, "nearest_neighbours_Å": {"P–S": 1.96, "Ca–S": 2.81}, "neighbours": {"Ca": "6 S (2 at 2.81, 2 at 2.82 and 2 at 3.02 Å) [CaS₆ octahedron, angles 63 to 104°]", "P": "4 S at 1.96 to 2.15 Å", "S1": "1 P at 2.02 Å and 2 Ca at 2.81 and 3.02 Å", "S2": "1 P at 1.96 Å and 1 Ca at 2.82 Å", "S3": "2 P at 2.12 and 2.15 Å (111° apart)"}, "lowest_mixture_of_other_formulas": [{"formula": "Ca2P2S6", "space_group": "P2_1/c", "share_of_atoms": 0.556, "formation_energy_eV_per_atom": -1.247, "structure_is_from": "the Materials Project"}, {"formula": "P2S7", "space_group": "P2_1/c", "share_of_atoms": 0.25, "formation_energy_eV_per_atom": -0.178, "structure_is_from": "the Materials Project"}, {"formula": "P4S10", "space_group": "P-1", "share_of_atoms": 0.194, "formation_energy_eV_per_atom": -0.221, "structure_is_from": "the Materials Project"}], "energy_above_that_mixture_meV_per_atom": 90}, "notes_on_the_results": {"notes": ["Through its 6 S, Ca shares edges with 2 Ca, and corners with 6 P. Through its 4 S, P shares corners with 3 Ca and 2 P (P–S–P 111°).", "No moments survive from a start with parallel spins.", "The band gap is direct, at the zone-boundary point k = (0, 1, 0). Here k is in the reciprocal axes of the conventional cell."]}, "run_times": {"relaxation_and_ground_state": ["The learned potential PET-MAD, first guess at the structure, which DFT may not use (18 atoms): 16 s on 4 vCPUs (AMD EPYC).", "r²SCAN single point (18 atoms, 24 k-points, spin-polarised): 22 s on 4 vCPUs (AMD EPYC).", "r²SCAN single point (18 atoms, 90 k-points): 9 s on 16 vCPUs (AMD EPYC).", "r²SCAN relaxation (18 atoms, 24 k-points, 9 steps): 10 s on 16 vCPUs (AMD EPYC).", "r²SCAN single point with band energies, 2 runs (18 atoms, 24 k-points): 8 s (bands at 24 k-points) and 13 s (bands at 69 k-points) on 16 vCPUs (AMD EPYC).", "r²SCAN single point with band energies (18 atoms, 24 k-points, bands at 11 k-points): 14 s on 4 vCPUs (AMD EPYC).", "Together these used 14 vCPU-minutes."]}}